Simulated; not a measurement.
{"material": "amorphous SiO₂/largely crystalline HfO₂ with an oxide layer of Y, at 10.9×10¹⁴ cations/cm²", "family": "thinner and thicker dipole layers between amorphous silica and largely crystalline hafnia", "design": {"dopant": "Y", "codopant": null, "share": 50, "cations": 12}, "added_cations_1e14_per_cm2": {"Y": 10.88}, "method": "Learned potentials made this structure. NEP89 quenched the two films, and PET-MAD relaxed them, and then, with every mass set to 25 u, melted the middle of the stack at 5000 K, held it at 3200 K for 4.5 ps, cooled it to 1400 K in 9 ps and then to 100 K, and relaxed it. r²SCAN at 500 eV (PAW, Γ point, dipole correction) then relaxed it for up to 12 steps, towards 0.12 eV/Å. Atoms tagged 0 stayed where the potentials put them, and those tagged 2 moved as one body. The undoped stacks' and crystalline oxides' values were calculated beforehand in the DFT code, with the same PAW files. A threshold shift is the vacuum step of a blank, which is the same stack with a layer of HfO₂, less this stack's. The blank's layer has as many cations as this one. What HSE06 adds to the blank is taken from a blank with eight. No cell was tested for whether bonds still join the silica to the hafnia.", "check_against_measurements": "At this dose the method failed its check. With La, Al and Y, mean shifts from the blank were 0.37 V off, where predicting no shift gives 0.29, though the three came out in the measured order. From the stack with no layer, which wasn't the check's zero, they were 0.20 V off. The measured values were interpolated or scaled from other doses, and the other elements and quantities are unchecked at this one. Measured with Y alone, in other stacks: −0.14 V for 0.1 nm of its oxide, and −0.22 V for 0.7 nm (Zheng et al., IEEE Transactions on Electron Devices, 2022).", "limits": "There is no silicon channel, gate metal or fixed charge, and the layer was put at the interface by hand. The potentials have no explicit long-range electrostatics. PET-MAD's energies favour large dipoles more than r²SCAN's do, so it probably exaggerates differences between layers. The slab's free faces can set its gap. The melt's height is fixed by an assumed volume for each oxide, which the added thickness mostly repeats.", "note": "This is one small glass. Its step scatters from glass to glass by 0.6 to 1.2 V, depending on the layer, so only the mean of many is a prediction. A state's shares are as the DFT code divides it among the atoms, and another division would give other shares.", "zero_of_the_shifts": "The blank only adds HfO₂ to HfO₂, which should shift nothing, yet its vacuum step lies 0.41 ± 0.05 V from that of the stack with no layer, for an unknown cause. So the zero of these shifts is unsure by about that much, and those from the blank were mostly more negative than the measured ones.", "threshold_shift_of_all_cells_V": {"mean": -0.667, "standard_error": 0.079, "cells": 128, "mean_from_the_stack_with_no_layer": -0.257}, "r2SCAN": {"vacuum_step_hafnia_less_silica_eV": -0.126, "slab_gap_eV": 4.02, "highest_filled_state_shares": {"O": 0.94, "Si": 0.0, "Hf": 0.01, "Y": 0.04}, "lowest_empty_state_shares": {"O": 0.65, "Si": 0.16, "Hf": 0.02, "Y": 0.17}, "threshold_shift_V": -0.959, "largest_force_left_eV_per_angstrom": 0.104, "dopants": {"Y": {"effective_coordination_number": 5.1, "oxygen_bond_angstrom": 2.254, "share_of_its_oxygens_on_Si": 0.28, "share_of_its_oxygens_on_Hf": 0.68}}, "Si_O_Si_bridges": 43, "oxygens_on_one_Si": 10, "O_O_bonds": 0}, "structure_from_the_learned_potentials": {"cell_angstrom": [10.5, 10.5, 31.0], "elements": "O O O Si O O Si O O Si Si Si O O Si Si O Si O Si O Si Si Si O O Si O Si O O O Si Si O O Si O O Si O O Si O O O O O O O O O O Si O Si Si O O Si O O O O O O O O Si O O O O O O O Hf Hf Hf Hf Hf Hf O Hf O Hf O O O O Hf O Hf O O O Hf O O Hf O O O O O O Hf Hf O O O O Hf Hf O O O O O O O O O O Hf O O O O O Hf Hf Hf Hf O Hf O Hf O O O O O Hf O Y O O Y O Y Y O Y O Y Y O Y Y O O O O O O Y O O O O Y O Y", "tags": "100100001000001110111101111100100010100001000010111100110001100001110101211222212111111212221122221122111111212121212111212221212211222212121221111111111111111111111111111111", "positions_angstrom": [[8.927, 0.864, 16.904], [1.394, 6.51, 7.651], [8.62, 4.161, 5.394], [0.458, 6.634, 11.192], [8.257, 10.079, 8.934], [5.277, 7.773, 5.866], [3.845, 8.242, 6.434], [9.301, 0.424, 6.832], [5.368, 8.215, 10.418], [4.896, 7.31, 9.144], [1.675, 0.043, 9.02], [8.517, 4.153, 8.522], [9.757, 8.275, 7.565], [2.667, 0.768, 7.983], [8.559, 10.223, 10.575], [7.092, 2.508, 11.278], [5.75, 2.421, 12.235], [6.628, 7.547, 6.72], [4.157, 6.036, 9.878], [1.055, 9.655, 11.749], [4.102, 2.0, 10.191], [3.894, 6.441, 14.136], [4.367, 3.67, 6.437], [6.543, 8.034, 11.546], [10.076, 10.156, 11.207], [9.706, 5.848, 11.888], [8.233, 5.341, 11.38], [10.238, 0.733, 14.632], [2.022, 5.938, 6.269], [6.277, 7.185, 8.287], [7.842, 8.912, 11.171], [3.202, 4.806, 6.302], [3.911, 0.792, 6.972], [8.727, 9.536, 7.483], [6.502, 2.746, 9.767], [3.847, 7.892, 8.038], [9.402, 10.376, 15.693], [3.892, 2.138, 6.014], [4.679, 3.568, 8.026], [0.535, 7.675, 8.372], [0.061, 2.708, 6.563], [7.873, 3.811, 11.905], [7.195, 4.681, 6.064], [7.486, 8.92, 6.652], [1.434, 8.998, 8.616], [0.747, 5.16, 5.552], [8.322, 6.483, 14.699], [3.81, 9.864, 6.191], [10.45, 7.072, 9.734], [7.914, 1.113, 11.186], [3.808, 6.574, 12.486], [3.426, 1.758, 12.936], [7.202, 4.192, 7.602], [10.064, 4.243, 6.214], [7.08, 6.466, 11.676], [3.381, 5.617, 11.258], [5.148, 2.332, 8.955], [7.341, 6.294, 6.003], [0.371, 0.977, 8.818], [4.162, 2.531, 11.727], [2.041, 10.352, 10.606], [2.702, 7.331, 5.679], [9.688, 4.899, 7.665], [8.979, 2.593, 8.639], [5.714, 4.137, 5.586], [1.765, 5.678, 11.078], [3.753, 4.098, 11.706], [8.312, 5.071, 9.8], [9.943, 1.676, 7.687], [5.102, 5.471, 14.55], [5.21, 1.019, 7.968], [5.973, 8.629, 12.937], [9.932, 0.867, 25.606], [0.558, 6.576, 16.676], [7.675, 9.537, 19.65], [1.183, 3.26, 23.59], [2.936, 4.677, 24.071], [1.183, 2.015, 25.178], [8.189, 7.259, 25.181], [9.695, 5.66, 20.327], [6.435, 4.678, 24.071], [0.876, 0.661, 20.689], [9.731, 4.499, 21.976], [8.294, 8.722, 21.45], [7.223, 5.306, 17.436], [6.913, 1.272, 16.325], [9.822, 7.306, 21.619], [8.194, 8.509, 23.599], [3.04, 10.325, 15.671], [1.185, 5.788, 23.791], [9.936, 9.923, 24.084], [1.186, 8.509, 23.598], [1.999, 4.16, 20.179], [9.871, 9.942, 21.931], [9.939, 8.556, 25.56], [2.934, 8.558, 25.554], [8.184, 2.012, 25.176], [2.933, 3.31, 25.546], [2.204, 2.222, 20.92], [6.413, 0.599, 19.618], [9.934, 3.308, 25.551], [4.684, 0.539, 23.787], [0.182, 4.155, 19.343], [4.859, 2.774, 19.487], [6.741, 1.826, 21.185], [1.022, 1.096, 18.767], [4.653, 8.986, 21.293], [4.302, 9.082, 17.352], [4.686, 5.792, 23.783], [1.248, 6.181, 20.352], [6.432, 3.309, 25.542], [3.389, 4.534, 21.688], [2.932, 9.926, 24.08], [8.287, 3.051, 21.494], [2.939, 6.115, 25.599], [6.392, 7.362, 21.122], [8.187, 0.536, 23.792], [8.068, 4.234, 19.86], [1.046, 9.117, 20.031], [10.323, 3.599, 16.504], [2.934, 0.869, 25.602], [2.707, 4.042, 18.368], [1.182, 0.537, 23.793], [4.682, 3.265, 23.588], [6.434, 9.926, 24.079], [3.474, 7.267, 21.425], [6.436, 6.115, 25.598], [5.495, 0.923, 14.893], [8.19, 3.26, 23.59], [8.187, 5.788, 23.787], [6.344, 3.894, 18.572], [5.021, 5.826, 21.325], [4.683, 2.015, 25.172], [4.687, 7.262, 25.177], [9.935, 6.113, 25.604], [9.936, 4.675, 24.076], [7.329, 2.927, 15.3], [1.186, 7.26, 25.182], [6.359, 4.476, 21.998], [6.437, 8.557, 25.551], [5.367, 5.512, 19.414], [4.685, 8.514, 23.595], [6.432, 0.869, 25.6], [1.439, 7.908, 21.542], [9.672, 1.821, 20.65], [4.46, 2.298, 21.568], [5.374, 3.023, 16.922], [2.75, 9.712, 21.958], [8.538, 4.743, 15.817], [4.595, 0.347, 20.465], [6.886, 7.885, 14.876], [1.769, 1.305, 14.613], [5.344, 0.384, 17.702], [1.644, 4.731, 16.53], [2.488, 8.279, 17.38], [5.067, 3.227, 14.765], [1.681, 8.105, 15.361], [10.347, 9.175, 16.259], [4.299, 10.065, 13.742], [9.777, 2.359, 18.341], [2.896, 2.891, 15.715], [4.007, 8.007, 14.689], [0.916, 8.012, 11.928], [2.448, 6.003, 14.75], [7.864, 9.913, 15.286], [5.877, 8.031, 16.829], [3.593, 2.082, 17.792], [7.363, 2.033, 18.396], [8.952, 7.11, 19.096], [1.811, 9.995, 13.155], [6.481, 9.742, 22.008], [0.288, 8.115, 18.16], [4.82, 8.586, 19.224], [6.72, 7.23, 18.742]]}, "structure_after_r2SCAN": {"cell_angstrom": [10.5, 10.5, 31.0], "elements": "O O O Si O O Si O O Si Si Si O O Si Si O Si O Si O Si Si Si O O Si O Si O O O Si Si O O Si O O Si O O Si O O O O O O O O O O Si O Si Si O O Si O O O O O O O O Si O O O O O O O Hf Hf Hf Hf Hf Hf O Hf O Hf O O O O Hf O Hf O O O Hf O O Hf O O O O O O Hf Hf O O O O Hf Hf O O O O O O O O O O Hf O O O O O Hf Hf Hf Hf O Hf O Hf O O O O O Hf O Y O O Y O Y Y O Y O Y Y O Y Y O O O O O O Y O O O O Y O Y", "tags": "100100001000001110111101111100100010100001000010111100110001100001110101211222212111111212221122221122111111212121212111212221212211222212121221111111111111111111111111111111", "positions_angstrom": [[8.718, 0.898, 16.584], [1.394, 6.51, 7.651], [8.62, 4.161, 5.394], [0.408, 6.61, 11.153], [8.257, 10.079, 8.934], [5.277, 7.773, 5.866], [3.845, 8.242, 6.434], [9.301, 0.424, 6.832], [5.326, 8.267, 10.37], [4.896, 7.31, 9.144], [1.675, 0.043, 9.02], [8.517, 4.153, 8.522], [9.757, 8.275, 7.565], [2.667, 0.768, 7.983], [8.505, 10.232, 10.578], [7.034, 2.509, 11.296], [5.651, 2.421, 12.186], [6.628, 7.547, 6.72], [4.154, 6.026, 9.839], [0.984, 9.632, 11.713], [4.05, 1.998, 10.131], [3.731, 6.453, 14.036], [4.367, 3.67, 6.437], [6.481, 8.048, 11.51], [10.029, 10.153, 11.167], [9.666, 5.829, 11.859], [8.174, 5.348, 11.381], [10.008, 0.738, 14.297], [2.022, 5.938, 6.269], [6.277, 7.185, 8.287], [7.784, 8.931, 11.177], [3.202, 4.806, 6.302], [3.911, 0.792, 6.972], [8.727, 9.536, 7.483], [6.486, 2.748, 9.767], [3.847, 7.892, 8.038], [9.181, 10.398, 15.38], [3.892, 2.138, 6.014], [4.679, 3.568, 8.026], [0.535, 7.675, 8.372], [0.061, 2.708, 6.563], [7.802, 3.823, 11.912], [7.195, 4.681, 6.064], [7.486, 8.92, 6.652], [1.434, 8.998, 8.616], [0.747, 5.16, 5.552], [8.156, 6.396, 14.349], [3.81, 9.864, 6.191], [10.401, 7.065, 9.702], [7.852, 1.113, 11.194], [3.702, 6.62, 12.387], [3.28, 1.768, 12.82], [7.202, 4.192, 7.602], [10.064, 4.243, 6.214], [7.009, 6.48, 11.566], [3.326, 5.62, 11.191], [5.148, 2.332, 8.955], [7.341, 6.294, 6.003], [0.371, 0.977, 8.818], [4.073, 2.532, 11.658], [2.01, 10.338, 10.607], [2.702, 7.331, 5.679], [9.688, 4.899, 7.665], [8.979, 2.593, 8.639], [5.714, 4.137, 5.586], [1.711, 5.658, 10.98], [3.704, 4.109, 11.656], [8.295, 5.048, 9.804], [9.943, 1.676, 7.687], [4.952, 5.502, 14.439], [5.21, 1.019, 7.968], [5.837, 8.61, 12.866], [9.701, 0.879, 25.296], [0.329, 6.606, 16.422], [7.474, 9.529, 19.344], [0.952, 3.272, 23.28], [2.705, 4.689, 23.762], [0.952, 2.027, 24.868], [7.958, 7.271, 24.871], [9.474, 5.664, 20.011], [6.204, 4.69, 23.761], [0.606, 0.656, 20.377], [9.512, 4.499, 21.653], [8.063, 8.713, 21.149], [6.993, 5.294, 17.115], [6.69, 1.257, 16.105], [9.588, 7.306, 21.314], [7.963, 8.521, 23.289], [2.864, 10.373, 15.558], [0.954, 5.8, 23.481], [9.705, 9.936, 23.774], [0.956, 8.521, 23.288], [1.737, 4.151, 19.918], [9.634, 9.952, 21.622], [9.708, 8.568, 25.251], [2.703, 8.57, 25.244], [7.953, 2.025, 24.866], [2.702, 3.322, 25.237], [1.964, 2.196, 20.579], [6.193, 0.587, 19.396], [9.702, 3.32, 25.242], [4.453, 0.551, 23.478], [-0.035, 4.2, 18.955], [4.671, 2.768, 19.231], [6.495, 1.842, 20.933], [0.734, 1.064, 18.45], [4.401, 8.993, 21.012], [4.079, 9.074, 17.116], [4.455, 5.804, 23.473], [1.017, 6.172, 20.084], [6.201, 3.321, 25.232], [3.153, 4.521, 21.388], [2.702, 9.938, 23.77], [8.03, 3.077, 21.207], [2.708, 6.127, 25.29], [6.17, 7.351, 20.856], [7.956, 0.548, 23.482], [7.845, 4.243, 19.548], [0.806, 9.12, 19.75], [10.105, 3.575, 16.198], [2.703, 0.881, 25.293], [2.52, 4.027, 18.152], [0.951, 0.549, 23.483], [4.451, 3.278, 23.278], [6.203, 9.939, 23.77], [3.233, 7.264, 21.142], [6.205, 6.128, 25.289], [5.278, 0.926, 14.692], [7.959, 3.272, 23.28], [7.956, 5.801, 23.478], [6.125, 3.903, 18.3], [4.786, 5.832, 21.03], [4.452, 2.027, 24.862], [4.456, 7.274, 24.868], [9.704, 6.126, 25.294], [9.705, 4.687, 23.766], [7.081, 2.902, 15.051], [0.955, 7.272, 24.872], [6.14, 4.491, 21.688], [6.206, 8.57, 25.242], [5.142, 5.516, 19.124], [4.454, 8.526, 23.286], [6.201, 0.881, 25.29], [1.201, 7.908, 21.257], [9.424, 1.847, 20.354], [4.207, 2.293, 21.287], [5.161, 2.971, 16.696], [2.51, 9.718, 21.66], [8.317, 4.678, 15.508], [4.337, 0.35, 20.169], [6.739, 7.792, 14.738], [1.545, 1.312, 14.504], [5.128, 0.363, 17.48], [1.392, 4.735, 16.367], [2.255, 8.289, 17.166], [4.824, 3.239, 14.598], [1.475, 8.092, 15.152], [10.157, 9.223, 15.96], [4.119, 10.056, 13.627], [9.513, 2.373, 18.067], [2.666, 2.903, 15.539], [3.813, 8.015, 14.593], [0.858, 7.99, 11.888], [2.277, 5.978, 14.577], [7.662, 9.869, 15.025], [5.696, 8.059, 16.623], [3.38, 2.039, 17.599], [7.153, 2.012, 18.149], [8.723, 7.113, 18.79], [1.709, 9.952, 13.125], [6.25, 9.77, 21.667], [0.039, 8.165, 17.89], [4.594, 8.569, 18.98], [6.497, 7.222, 18.494]]}, "run_times": ["melt and quench of 2 cells with the learned potential PET-MAD, 64 runs (174 atoms): 2,222 to 5,512 s each on 4 vCPUs (AMD EPYC, Intel Xeon).", "r²SCAN relaxation, 128 runs (174 atoms): 111 to 937 s each on 16 vCPUs (AMD EPYC, Intel Xeon).", "HSE06 single point, 4 runs (174 atoms): 446 to 554 s each on 16 vCPUs (AMD EPYC)."]}